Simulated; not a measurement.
{"formula": "Ga2Te5", "space_group": "Cc", "property": "infrared spectrum", "method": {"name": "r²SCAN+rVV10, from the harmonic vibrations at Γ and the Born charges, with the response to a field in r²SCAN", "program": "dft", "known_error": "In our tests of r²SCAN on 200 measured infrared and Raman lines of 41 crystals, half of the frequencies were within 1.6% and nine in ten within 7%, soft ones worst, but no intensity was compared with a measurement."}, "notes": ["By symmetry, the optical modes are 19A′ + 20A″, seen in both Raman and infrared spectra.", "Only a few kinds of bond are examined in naming a mode's motion, so it may also stretch others.", "The lines are at their harmonic, transverse frequencies. Stability away from Γ wasn't calculated. Intensities are areas, averaged over directions and for a mole of the formula as it's written. A relative one has the largest as 100. Brackets give the direction of the field that is absorbed. Only the main shares of the kinetic energy are given.", "The values leave out spin–orbit coupling.", "The remaining notes are on the crystal's structure and ground state.", "Without spin–orbit coupling, a narrow gap in r²SCAN+rVV10 of a compound of Sb, Te, Hg or Tl can be too wide as well as too narrow."], "caution": "Some of these results are doubtful; see the notes after them.", "structure": {"cell": {"a": 4.163, "b": 16.073, "c": 13.542, "beta": 90.15}, "sites": [["Ga", "4a", 0, 0.0042, 0], ["Ga", "4a", 0.0011, 0.3869, 0.6572], ["Te", "4a", 0.0011, 0.3083, 0.0809], ["Te", "4a", 0.001, 0.2391, 0.731], ["Te", "4a", 0.0014, 0.0139, 0.1981], ["Te", "4a", 0.4987, 0.3558, 0.9294], ["Te", "4a", 0.4996, 0.1031, 0.9584]], "relaxed_in": "r²SCAN+rVV10", "starting_structure": "a calculated one from the Open Quantum Materials Database"}, "values": {"infrared_active_lines": 39, "strongest_line_cm-1": 53, "its_intensity_km_per_mol": 836, "total_intensity_km_per_mol": 1639, "highest_polar_longitudinal_frequency_cm-1": 250, "lines": [{"frequency_cm-1": 17, "symmetry": "A″ (∥ b)", "relative_intensity": 0, "raman_active": true, "kinetic_energy": "Te 79%, Ga 21%"}, {"frequency_cm-1": 21, "symmetry": "A′ (⊥ b)", "relative_intensity": 0, "raman_active": true, "kinetic_energy": "Te 80%, Ga 20%"}, {"frequency_cm-1": 36, "symmetry": "A″ (∥ b)", "relative_intensity": 0, "raman_active": true, "kinetic_energy": "Te 75%, Ga 25%"}, {"frequency_cm-1": 44, "symmetry": "A″ (∥ b)", "relative_intensity": 0, "raman_active": true, "kinetic_energy": "Te 93%"}, {"frequency_cm-1": 45, "symmetry": "A′ (⊥ b)", "relative_intensity": 0, "raman_active": true, "kinetic_energy": "Te 82%, Ga 18%"}, {"frequency_cm-1": 46, "symmetry": "A″ (∥ b)", "relative_intensity": 0, "raman_active": true, "kinetic_energy": "Te 84%, Ga 16%"}, {"frequency_cm-1": 46, "symmetry": "A′ (⊥ b)", "relative_intensity": 0, "raman_active": true, "kinetic_energy": "Te 86%"}, {"frequency_cm-1": 49, "symmetry": "A′ (⊥ b)", "relative_intensity": 0, "raman_active": true, "kinetic_energy": "Te 76%, Ga 24%"}, {"frequency_cm-1": 52, "symmetry": "A″ (∥ b)", "relative_intensity": 0, "raman_active": true, "kinetic_energy": "Te 75%, Ga 25%"}, {"frequency_cm-1": 53, "symmetry": "A′ (⊥ b)", "relative_intensity": 100, "raman_active": true, "kinetic_energy": "Te 99%"}, {"frequency_cm-1": 67, "symmetry": "A″ (∥ b)", "relative_intensity": 0, "raman_active": true, "kinetic_energy": "Te 64%, Ga 36%"}, {"frequency_cm-1": 67, "symmetry": "A′ (⊥ b)", "relative_intensity": 0, "raman_active": true, "kinetic_energy": "Te 63%, Ga 37%"}, {"frequency_cm-1": 72, "symmetry": "A″ (∥ b)", "relative_intensity": 0, "raman_active": true, "kinetic_energy": "Te 99%"}, {"frequency_cm-1": 83, "symmetry": "A′ (⊥ b)", "relative_intensity": 0, "raman_active": true, "kinetic_energy": "Te 73%, Ga 27%"}, {"frequency_cm-1": 84, "symmetry": "A″ (∥ b)", "relative_intensity": 0, "raman_active": true, "kinetic_energy": "Te 74%, Ga 26%"}, {"frequency_cm-1": 89, "symmetry": "A′ (⊥ b)", "relative_intensity": 0, "raman_active": true, "kinetic_energy": "Te 96%"}, {"frequency_cm-1": 90, "symmetry": "A″ (∥ b)", "relative_intensity": 2, "raman_active": true, "kinetic_energy": "Te 96%"}, {"frequency_cm-1": 99, "symmetry": "A″ (∥ b)", "relative_intensity": 0, "raman_active": true, "kinetic_energy": "Te 100%"}, {"frequency_cm-1": 102, "symmetry": "A′ (⊥ b)", "relative_intensity": 0, "raman_active": true, "kinetic_energy": "Te 100%"}, {"frequency_cm-1": 115, "symmetry": "A″ (∥ b)", "relative_intensity": 2, "raman_active": true, "kinetic_energy": "Te 97%"}, {"frequency_cm-1": 116, "symmetry": "A′ (⊥ b)", "relative_intensity": 0, "raman_active": true, "kinetic_energy": "Te 98%"}, {"frequency_cm-1": 118, "symmetry": "A′ (⊥ b)", "relative_intensity": 0, "raman_active": true, "kinetic_energy": "Te 92%"}, {"frequency_cm-1": 120, "symmetry": "A″ (∥ b)", "relative_intensity": 3, "raman_active": true, "kinetic_energy": "Te 94%"}, {"frequency_cm-1": 137, "symmetry": "A′ (⊥ b)", "relative_intensity": 0, "raman_active": true, "kinetic_energy": "Te 98%"}, {"frequency_cm-1": 137, "symmetry": "A″ (∥ b)", "relative_intensity": 0, "raman_active": true, "kinetic_energy": "Te 98%"}, {"frequency_cm-1": 143, "symmetry": "A′ (⊥ b)", "relative_intensity": 10, "raman_active": true, "kinetic_energy": "Te 98%"}, {"frequency_cm-1": 149, "symmetry": "A″ (∥ b)", "relative_intensity": 8, "raman_active": true, "kinetic_energy": "Te 96%"}, {"frequency_cm-1": 160, "symmetry": "A″ (∥ b)", "relative_intensity": 0, "raman_active": true, "kinetic_energy": "Ga 67%, Te 33%", "motion": "stretches Ga–Te"}, {"frequency_cm-1": 160, "symmetry": "A′ (⊥ b)", "relative_intensity": 0, "raman_active": true, "kinetic_energy": "Ga 65%, Te 35%", "motion": "stretches Ga–Te"}, {"frequency_cm-1": 165, "symmetry": "A″ (∥ b)", "relative_intensity": 0, "raman_active": true, "kinetic_energy": "Ga 63%, Te 37%", "motion": "stretches Ga–Te"}, {"frequency_cm-1": 165, "symmetry": "A′ (⊥ b)", "relative_intensity": 33, "raman_active": true, "kinetic_energy": "Ga 63%, Te 37%", "motion": "stretches Ga–Te"}, {"frequency_cm-1": 168, "symmetry": "A′ (⊥ b)", "relative_intensity": 2, "raman_active": true, "kinetic_energy": "Ga 63%, Te 37%", "motion": "stretches Ga–Te"}, {"frequency_cm-1": 168, "symmetry": "A″ (∥ b)", "relative_intensity": 0, "raman_active": true, "kinetic_energy": "Ga 63%, Te 37%", "motion": "stretches Ga–Te"}, {"frequency_cm-1": 203, "symmetry": "A′ (⊥ b)", "relative_intensity": 9, "raman_active": true, "kinetic_energy": "Ga 64%, Te 36%", "motion": "stretches Ga–Te"}, {"frequency_cm-1": 207, "symmetry": "A″ (∥ b)", "relative_intensity": 2, "raman_active": true, "kinetic_energy": "Ga 63%, Te 37%", "motion": "stretches Ga–Te"}, {"frequency_cm-1": 233, "symmetry": "A″ (∥ b)", "relative_intensity": 23, "raman_active": true, "kinetic_energy": "Ga 71%, Te 29%", "motion": "stretches Ga–Te"}, {"frequency_cm-1": 233, "symmetry": "A′ (⊥ b)", "relative_intensity": 0, "raman_active": true, "kinetic_energy": "Ga 71%, Te 29%", "motion": "stretches Ga–Te"}, {"frequency_cm-1": 250, "symmetry": "A″ (∥ b)", "relative_intensity": 0, "raman_active": true, "kinetic_energy": "Ga 78%, Te 22%", "motion": "stretches Ga–Te"}, {"frequency_cm-1": 250, "symmetry": "A′ (⊥ b)", "relative_intensity": 0, "raman_active": true, "kinetic_energy": "Ga 79%, Te 21%", "motion": "stretches Ga–Te"}]}, "ground_state": {"method": "r²SCAN+rVV10", "program": "dft", "energy_above_hull_meV_per_atom": 8, "magnetic_order": "none"}, "notes_on_the_results": {"notes": ["The Born charges, as means over directions and each element's atoms, are 2.31 for Ga and −0.92 for Te. A line's dipole needn't follow from the mean Born charges, since their principal values run from 1.04 to 3.17 for Ga and from −4.65 to 8.06 for Te.", "The lowest vibration at Γ, at 17 cm⁻¹, is too near zero to tell whether the crystal would distort.", "The remaining notes are on the crystal's structure and ground state.", "The crystal's structure is within 0.1 Å of space group Cmc2_1.", "The crystal lies 8 meV per atom above another structure of this formula, one from the Materials Project in space group I4/m."]}, "run_times": {"this_property": ["r²SCAN+rVV10 finite-difference Γ-point phonons with their ground state (14 atoms, 81 k-points): 11 min on 16 vCPUs (Intel Xeon).", "r²SCAN DFPT permittivity and Born charges with their ground state (14 atoms, 81 k-points, 144-point k-mesh for the density and further k-points of its own for the field's response): 4.2 min on 16 vCPUs (AMD EPYC).", "Together these used 4.1 vCPU-hours."]}}